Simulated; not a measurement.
{"formula": "C20H16N2O", "space_group": "P-1", "property": "orbital make-up of the electronic states", "method": {"name": "r²SCAN+rVV10, with Löwdin's projections of the states", "program": "our DFT code", "known_error": "In our tests on 61 crystals, our DFT code and VASP agreed within 0.05 eV on a centre and 1 point on a share nine times in ten, but another choice of orbitals often changes a share by 10 to 60% of itself, and typically moves a centre by 0.1 eV, or by 0.3 for an early metal's d and 0.7 for a metal's p."}, "notes": ["Our DFT code projects the states on free atoms' orbitals, made orthogonal by Löwdin's method, and our own script averages over energy, so counts and shares are approximate.", "A shell's centre is the mean energy of the middle 80% of its filled states, over all its element's atoms, and its marks are the means around their 10% and 90% points. Its count includes its share of the bonds, so a formally empty shell has one too.", "Energies are from the valence-band top, and states are counted down to −12 eV. A shell may have gaps between its marks, so its centre is a mean and needn't be a level. Weight in a distant band can pull a mark far out, and the centre too.", "The shares of the highest filled and the lowest empty state are means over any states that are degenerate with them. Those within 0.3 eV can differ, since a flatter band nearby can outweigh that state.", "The rest of the states lies in shells that aren't named, such as most elements' outer s, or in no orbital, as between the atoms.", "The remaining notes are on the crystal's structure and ground state.", "In a crystal of molecules, the gap in r²SCAN+rVV10 was typically 35 to 45% narrower than by G₀W₀ in our tests."], "caution": "Some of these results are doubtful; see the notes after them.", "structure": {"cell": {"a": 7.744, "b": 7.655, "c": 12.756, "alpha": 104.8, "beta": 101.93, "gamma": 91.02}, "sites": [["C", "2i", 0.0195, 0.2452, 0.4044], ["C", "2i", 0.0176, 0.736, 0.4885], ["C", "2i", 0.1102, 0.2167, 0.5938], ["C", "2i", 0.1283, 0.7253, 0.965], ["C", "2i", 0.1824, 0.1821, 0.3838], ["C", "2i", 0.161, 0.8888, 0.9441], ["C", "2i", 0.1835, 0.6718, 0.4704], ["C", "2i", 0.2287, 0.6433, 0.3594], ["C", "2i", 0.213, 0.6923, 0.0658], ["C", "2i", 0.2378, 0.2337, 0.8953], ["C", "2i", 0.247, 0.6585, 0.6598], ["C", "2i", 0.2671, 0.1529, 0.5713], ["C", "2i", 0.2806, 0.0239, 0.0222], ["C", "2i", 0.3037, 0.1366, 0.4657], ["C", "2i", 0.2991, 0.6361, 0.5584], ["C", "2i", 0.3201, 0.1943, 0.0027], ["C", "2i", 0.3321, 0.8214, 0.1434], ["C", "2i", 0.3693, 0.9893, 0.1236], ["C", "2i", 0.4391, 0.3157, 0.0842], ["C", "2i", 0.479, 0.7344, 0.8192], ["H", "2i", 0.0384, 0.6219, 0.9025], ["H", "2i", 0.0835, 0.2299, 0.6754], ["H", "2i", 0.0965, 0.9112, 0.8654], ["H", "2i", 0.1398, 0.5345, 0.2983], ["H", "2i", 0.0934, 0.2236, 0.8816], ["H", "2i", 0.209, 0.1703, 0.3021], ["H", "2i", 0.1866, 0.5634, 0.0821], ["H", "2i", 0.2121, 0.7654, 0.3301], ["H", "2i", 0.273, 0.1336, 0.8263], ["H", "2i", 0.2812, 0.3685, 0.8929], ["H", "2i", 0.3648, 0.6066, 0.3621], ["H", "2i", 0.3615, 0.1125, 0.6348], ["H", "2i", 0.4016, 0.7959, 0.2203], ["H", "2i", 0.4285, 0.0886, 0.4483], ["H", "2i", 0.4287, 0.5904, 0.5514], ["H", "2i", 0.4766, 0.4471, 0.0752], ["O", "2i", 0.3589, 0.6062, 0.7448], ["N", "2i", 0.0966, 0.7128, 0.68], ["N", "2i", 0.4911, 0.1116, 0.2021]], "relaxed_in": "r²SCAN+rVV10", "starting_structure": "a measured one from the Crystallography Open Database"}, "values": {"filled_shells": {"C 2p": {"electrons_per_atom": 2.8, "centre_eV": -4.74, "lower_mark_eV": -9.2, "upper_mark_eV": -0.9}, "H 1s": {"electrons_per_atom": 0.7, "centre_eV": -5.39, "lower_mark_eV": -9.4, "upper_mark_eV": -3.0}, "O 2p": {"electrons_per_atom": 4.3, "centre_eV": -4.96, "lower_mark_eV": -10.0, "upper_mark_eV": -1.5}, "N 2p": {"electrons_per_atom": 3.6, "centre_eV": -3.42, "lower_mark_eV": -9.2, "upper_mark_eV": -0.7}}, "shares_within_0.3_eV_of_the_valence_band_top_percent": {"C 2p": 80, "N 2p": 14, "O 2p": 4, "H 1s": 1, "the rest": 1}, "shares_within_0.3_eV_of_the_conduction_band_bottom_percent": {"C 2p": 80, "N 2p": 12, "H 1s": 3, "O 2p": 1, "the rest": 4}, "shares_of_the_highest_filled_state_percent": {"C 2p": 81, "N 2p": 14, "O 2p": 3, "H 1s": 1, "the rest": 1}, "shares_of_the_lowest_empty_state_percent": {"C 2p": 80, "N 2p": 12, "H 1s": 3, "O 2p": 1, "the rest": 4}}, "ground_state": {"method": "r²SCAN+rVV10", "program": "our DFT code", "energy_above_hull_meV_per_atom": 170, "magnetic_order": "none"}, "notes_on_the_results": {"notes": ["What a shell has below the lowest energy that is counted, as in the 2s bands of N, O and F, is left out, so its count can be short. That limit may run through a band here, so the marks and centres of O 2p may depend on it.", "The remaining notes are on the crystal's structure and ground state.", "Its volume ends 6% smaller than in the measured structure from which it began. The calculation leaves out thermal and zero-point expansion."]}, "run_times": {"this_property": ["Our DFT code, r²SCAN+rVV10 single point with density of states (78 atoms, 48 k-points, 320-point k-mesh for the density of states): 2.9 min on 16 vCPUs (AMD EPYC)."]}}